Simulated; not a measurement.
{"formula": "Zr2V6Sb9", "space_group": "P4/nmm", "property": "relaxed structure and formation energy", "method": {"name": "r²SCAN", "program": "dft", "known_error": "On magnetic metals in our tests, it missed measured formation enthalpies by 0.08 eV per atom and volumes by 2% on average. Its competing phases and elements may have used one too. Put on one zero, their energies agreed within 0.13 meV per atom in nine of ten, but about one magnetic run in fifty ended in another state."}, "notes": ["A learned potential took the relaxation's first steps, and DFT finished it. No distortion of lower symmetry was looked for, except any that an order of spins or orbitals brings, so the crystal may be unstable against one.", "The values with spin–orbit coupling rest on a further run, with no atom moved and the spins started along c. All the others leave it out.", "The hull is built from a list of measured and predicted phases of these elements, in the same method. Most of those were relaxed by a learned potential and then loosely by DFT, which in a few left the potential's cell as it was.", "In our tests the cohesive energies of 22 transition metals missed by 0.4 eV per atom on average, and a compound carries its elements' errors in proportion.", "The states at the Fermi level are averaged over about 0.1 eV.", "A label such as Zr1 counts that element's sites, in the structure's order.", "The formation energy is relative to ω-Zr (lower in r²SCAN than its usual form), bcc V and rhombohedral Sb.", "Our list of phases has no other structure of this formula, so none was compared.", "r²SCAN can give a metal moments that are too large, or that the real one lacks, and can choose the wrong order.", "r²SCAN's large moments on V made several metals' volumes over 5% too large in our tests."], "caution": "Some of these results are doubtful; see the notes after them.", "values": {"formation_energy_eV_per_atom": -0.347, "energy_above_hull_meV_per_atom": 56, "cohesive_energy_eV_per_atom": 4.01, "band_gap_eV": 0.0, "states_at_fermi_level_per_eV_per_atom": 0.53, "unenhanced_sommerfeld_coefficient_mJ_per_K2_per_mol_of_atoms": 1.26, "density_g_per_cm3": 7.44, "volume_Å3_per_atom": 20.78, "magnetic_order": "antiferromagnetic", "kind_of_order_is_decided_in_this_method": true, "net_moment_μB_per_formula_unit": 0.0, "formation_energy_with_spin_orbit_eV_per_atom": -0.346, "band_gap_with_spin_orbit_eV": 0.0, "states_at_fermi_level_with_spin_orbit_per_eV_per_atom": 0.54, "dimensions_of_bonding": 3, "is_polar": false, "nearest_neighbours_Å": {"V–Sb": 2.72, "Zr–Sb": 2.96}, "neighbours": {"Zr1": "8 Sb (4 at 3.06 and 4 at 3.12 Å), 8 V (4 at 3.55 and 4 at 3.58 Å) and 2 Zr at 3.58 and 3.65 Å", "Zr2": "8 Sb (4 at 2.96 and 4 at 2.98 Å) and 2 Zr at 3.58 and 3.65 Å", "V1": "6 Sb (2 at 2.77 and 4 at 2.78 Å), 4 V at 2.96 Å and 2 Zr at 3.55 Å [distorted icosahedron]", "V2": "6 Sb at 2.72 to 2.84 Å and 5 V (1 at 2.81, 2 at 2.96 and 2 at 3.16 Å)", "Sb1": "4 V at 2.77 Å", "Sb2": "5 V (1 at 2.72, 2 at 2.78 and 2 at 2.84 Å) and 2 Zr at 2.98 and 3.12 Å", "Sb3": "3 V (1 at 2.77 and 2 at 2.83 Å), 2 Zr at 2.96 and 3.06 Å and 1 Sb at 3.07 Å"}, "lowest_mixture_of_other_formulas": [{"formula": "VSb", "space_group": "Cmcm", "share_of_atoms": 0.6, "formation_energy_eV_per_atom": -0.275, "structure_is_from": "the Materials Project"}, {"formula": "Zr5Sb9", "space_group": "P4/n", "share_of_atoms": 0.329, "formation_energy_eV_per_atom": -0.663, "structure_is_by_analogy": true}, {"formula": "V3Sb", "space_group": "Pm-3n", "share_of_atoms": 0.071, "formation_energy_eV_per_atom": -0.278, "structure_is_from": "the Materials Project"}], "energy_above_that_mixture_meV_per_atom": 56}, "structure": {"origin_choice": 2, "cell": {"a": 9.881, "c": 7.237}, "sites": [["Zr", "2c", 0.25, 0.25, 0.088], ["Zr", "2c", 0.25, 0.25, 0.5927], ["V", "4d", 0, 0, 0], ["V", "8i", 0.25, 0.6076, 0.1698], ["Sb", "2b", 0.75, 0.25, 0.5], ["Sb", "8i", 0.25, 0.0001, 0.8236], ["Sb", "8j", 0.0787, 0.0787, 0.3519]], "relaxed_in": "r²SCAN", "before_relaxation": {"source": "a calculated one from the Materials Project", "space_group": "P4/nmm", "origin_choice": 2, "cell": {"a": 9.767, "c": 7.241}, "sites": [["Zr", "2c", 0.25, 0.25, 0.0853], ["Zr", "2c", 0.25, 0.25, 0.587], ["V", "4d", 0, 0, 0], ["V", "8i", 0.25, 0.6111, 0.1593], ["Sb", "2b", 0.75, 0.25, 0.5], ["Sb", "8i", 0.25, 0.0019, 0.8173], ["Sb", "8j", 0.0773, 0.0773, 0.3469]]}}, "notes_on_the_results": {"notes": ["The relaxed crystal is itself among the listed phases, one from the Materials Project, and the Materials Project or the COD lists a sample in its space group.", "A non-collinear magnetic order, of which none was calculated, is likely to be lower.", "In its magnetic order, a distortion strains the crystal by up to 0.6% and shifts atoms by up to 0.06 Å, which is averaged out in the structure that is given."]}, "run_times": {"relaxation_and_ground_state": ["The learned potential PET-OMat, first guess at the structure, which DFT may not use (34 atoms): 10 s on 4 vCPUs (AMD EPYC).", "r²SCAN single point, with its SCF unconverged, 6 runs (34 atoms, spin-polarised): from 14 min (16 k-points) to 88 min (54 k-points, light settings) on 4 vCPUs, summing to 6.5 h.", "r²SCAN single point, with its SCF unconverged, 5 runs (34 atoms, 54 k-points, spin-polarised, light settings): 5.6 to 15 min each on 16 vCPUs (AMD EPYC), summing to 54 min.", "r²SCAN single point, 5 runs (spin-polarised): from 2.2 min (68 atoms, 36 k-points, light settings) to 28 min (34 atoms, 54 k-points, light settings) on 16 vCPUs, summing to 48 min.", "r²SCAN single point, 12 runs (34 atoms, 54 k-points, spin-polarised, light settings): 3.9 to 15 min each on 32 vCPUs (AMD EPYC), summing to 1.7 h.", "r²SCAN single point, 2 runs (34 atoms, 54 k-points, spin-polarised, light settings): 11 s to 3.3 min each on one H100 GPU.", "r²SCAN relaxation, 4 runs (34 atoms, 54 k-points, spin-polarised): from 69 s to 3.0 min (both of those: 6 steps) on 16 vCPUs (AMD EPYC), summing to 6.7 min.", "r²SCAN relaxation (34 atoms, 54 k-points, spin-polarised, 6 steps): 8 s on one H100 GPU.", "r²SCAN single point, 16 runs (light settings): from 27 s (34 atoms, 54 k-points) to 7.5 min (68 atoms, 3×3×3 k-mesh, spin-polarised) on 4 vCPUs, summing to 47 min.", "r²SCAN single point, 24 runs (spin-polarised): from 22 s (34 atoms, 54 k-points, light settings) to 6.9 min (34 atoms, 128 k-points) on 16 vCPUs, summing to 30 min.", "r²SCAN single point, 3 runs (spin-polarised, light settings): from 4 s (34 atoms, 54 k-points) to 5 s (68 atoms, 36 k-points) on one H100 GPU, summing to 14 s.", "r²SCAN single point with band energies (34 atoms, 128 k-points, bands at 129 k-points, spin-polarised): 12 s on one H100 GPU.", "r²SCAN single point with density of states (34 atoms, 36 k-points, 288-point k-mesh for the density of states, spin-polarised): 2.8 min on 16 vCPUs (AMD EPYC).", "r²SCAN+SOC single point with density of states (34 atoms, 36 k-points, 288-point k-mesh for the density of states): 49 min on 16 vCPUs (AMD EPYC).", "Together these used 135 vCPU-hours and 4.0 min of an H100."]}}